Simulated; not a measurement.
{"formula": "LiBa3TaO6", "space_group": "R-3c", "property": "electric field gradients and quadrupole couplings", "method": {"name": "r²SCAN", "program": "dft", "known_error": "In our tests on 74 crystals, 83 quadrupole couplings of various elements lay typically 10% from the measured ones, and within 25% four times in five, though small ones can be far off."}, "notes": ["The gradients are for atoms at rest. Vzz is the tensor's principal value of largest size. A coupling is the size of eQVzz/h, for the isotope's tabulated quadrupole moment Q (Stone, IAEA, INDC(NDS)-0833, 2021).", "Spin–orbit coupling is left out, which can move the gradients at and beside Ta. In our tests it moved some heavy elements' by next to nothing, and Bi's in Bi₂Se₃ by over half.", "The remaining notes are on the crystal's structure and ground state.", "In a wide-gap oxide of Ti, V, Nb, Ta, Mo or W, the gap in r²SCAN is typically 0 to 15% below the measured edge of absorption, by our tests."], "caution": "Some of these results are doubtful; see the notes after them.", "values": {"sites": {"Li": {"Vzz_1e21_V_per_m2": -0.1, "asymmetry": 0.0, "Vzz_axis": "along c", "isotope": "7Li", "quadrupole_coupling_size_MHz": 0.096, "highest_NQR_line_MHz": 0.048}, "Ba": {"Vzz_1e21_V_per_m2": 11.0, "asymmetry": 0.88, "isotope": "137Ba", "quadrupole_coupling_size_MHz": 62.5, "highest_NQR_line_MHz": 35.1}, "Ta": {"Vzz_1e21_V_per_m2": -4.39, "asymmetry": 0.0, "isotope": "181Ta", "quadrupole_coupling_size_MHz": 336, "highest_NQR_line_MHz": 72.1}, "O": {"Vzz_1e21_V_per_m2": -0.68, "asymmetry": 0.14, "isotope": "17O", "quadrupole_coupling_size_MHz": 0.418, "highest_NQR_line_MHz": 0.125}}}, "structure": {"cell": {"a": 10.331, "c": 11.512}, "sites": [["Li", "6a", 0, 0, 0.25], ["Ba", "18e", 0.3517, 0, 0.25], ["Ta", "6b", 0, 0, 0], ["O", "36f", 0.0204, 0.1661, 0.3973]], "relaxed_in": "r²SCAN", "starting_structure": "a guess, made by putting other elements into another crystal's structure, and relaxing or resizing it with learned potentials"}, "ground_state": {"method": "r²SCAN", "program": "dft", "energy_above_hull_meV_per_atom": 0, "magnetic_order": "none"}, "notes_on_the_results": {"notes": ["Where the asymmetry is near 1, Vzz's sign and axis say little."]}, "run_times": {"this_property": ["r²SCAN single point with electric field gradients (22 atoms, 128 k-points): 34 s on 4 vCPUs (Intel Xeon)."]}}